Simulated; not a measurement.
{"fragment": "CH3C(CH)C(CH2)CH3", "formula": "C6H9", "face": "Ru(10-15)", "about": "Part of a network of reactions for the thermal atomic layer deposition of Ru on itself. The slab was cut from the crystal at rev-vdW-DF2's lattice (a = 2.711, c = 4.276 Å), and is 7.2 Å thick, with its lowest 50% of atoms held. It has narrow (0001) terraces, between steps of both close-packed sorts. In rev-vdW-DF2's tests of this slab with Cl, CO and an adatom, a finer k-mesh than the energies' moved an energy of adsorption by up to 0.01 eV (0.6%), a wider cell (where the site was the same) by 0.01 eV (0.6%), and more held layers by 0.13 eV (7.0%), where the percentages are of those energies' mean size.", "method": "Plane-wave PAW DFT. rev-vdW-DF2 made the structures and vibrations, from starts that learned potentials proposed, and r²SCAN+rVV10, optB88-vdW and RPBE are single points on those structures. optB88-vdW is close kin to rev-vdW-DF2, so their agreement shows little, and RPBE has no dispersion, so it binds large fragments too weakly. A star marks what is adsorbed. Each fragment is alone in its cell on a clean face, where a film that grows is crowded and rough. Energies are electronic, with no zero-point energy unless they say so. The slab is Ru80, with its lowest 40 atoms held, in a cell of 1.35 nm² by 25 Å, with a dipole correction. Its k-mesh is 2×2 shifted for structures and 3×3 for energies, which are extrapolated from a Gaussian smearing of 0.2 eV. Each energy had a search for lower electronic states. rev-vdW-DF2's also tested for a magnet, and the other methods have spin only where it found one. Free molecules and solids were relaxed in rev-vdW-DF2 too, in cells and meshes of their own, and each method has one cutoff for them and the slab. Atoms count as bonded within 1.22 times the sum of their covalent radii plus 0.1 Å, and hollows of different stacking aren't told apart. Wavenumbers are with the slab held still, so by the reduced mass the stretch of a bond to one of its atoms is too low, by up to about half where that atom is much the lighter.", "search": "The learned potential PET-MAD relaxed 112 starts, which were made by docking it at random sites. It then tried 96 changes to the lowest. Another learned potential relaxed 144 more starts. DFT relaxed 5 of the proposed structures.", "known_errors": ["Against 9 binding energies of H, O and small molecules on Ru, Rh and Ir, derived from measurements, the mean absolute error was 0.33 eV (29% of the mean size) in rev-vdW-DF2, 0.49 (43%) in r²SCAN+rVV10, 0.33 (29%) in optB88-vdW and 0.29 (25%) in RPBE. In rev-vdW-DF2, all of them were too strong. RPBE's error is mostly that of NH₃ and two alkanes, which it binds too weakly or not at all. In rev-vdW-DF2, 7 differences between them of over 0.2 eV (0.61 on average) were 25% off, and 100% had the right sign. So rev-vdW-DF2 missed our pass mark (0.2 eV and 25%, with differences under 50% off and 85% right in sign). Trends between faces are barely tested. No measured case had a halogen, a precursor or a large ligand, or was on Mo or a compound.", "A random 75 early fragments were searched again, about three times as hard and from another seed. In rev-vdW-DF2 that found a state over 0.1 eV lower (3% of a mean formation energy) in 6 of them, by at most 0.8 eV. The larger ones among them had had about 50 to 65 starts on PET-MAD, where later ones have 112."], "first_starts_that_became_something_else_on_PET-MAD": {"CH3C(C)C(CH2)CH3* + H*": 2, "cyclo[C(CH3)C(CH3)CH2CH]*": 1, "CH3C(CH)C(CH)CH3* + H*": 1}, "formation_energy_eV": {"reaction": "6 CH4(g) → CH3C(CH)C(CH2)CH3* + 7.5 H2(g)", "rev-vdW-DF2": 3.45, "r²SCAN+rVV10": 3.78, "optB88-vdW": 3.61, "RPBE": 5.9, "range": "2.45 eV, 59% of their mean size (0.33 eV without RPBE)", "signs": "agree"}, "in_rev-vdW-DF2": {"bonded": "C to 3 Ru; H to 1 Ru; C to 1 Ru (×2); C to 2 Ru", "bonds_to_the_slab_Å": {"C1–Ru(s)": [2.11, 2.13, 2.14], "H2–Ru(s)": [1.77], "C3–Ru(s)": [2.23], "C8–Ru(s)": [2.38, 2.43], "C9–Ru(s)": [2.11]}, "own_bonds_Å": {"C1–H2": 1.25, "C1–C3": 1.49, "C3–C4": 1.52, "C3–C8": 1.47, "C8–C9": 1.45, "C8–C12": 1.52}, "bader_charge_e": -0.69, "bader_charges_e": {"C1": -0.46, "C3": -0.08, "C4": 0.02, "C8": -0.12, "C9": -0.17, "C12": 0.01}, "work_function_eV": {"clean": 4.87, "with_it": 4.32}, "d_band_centre_of_the_bonded_atoms_when_clean_eV": -1.45, "largest_move_of_a_slab_atom_Å": 0.16, "wavenumbers_cm-1": "69 109 142 156 163 221 259 287 315 359 387 446 485 526 549 594 669 714 855 907 951 964 986 995 1084 1141 1235 1271 1337 1350 1356 1400 1404 1412 1413 1430 1770 2857 2885 2926 2941 2987 3006 3021 3066", "poses_and_their_eV_above_it_on_the_structures_mesh": [["C to 3 Ru; H to 1 Ru; C to 1 Ru (×2); C to 2 Ru", 0.0], ["C to 2 Ru (×2); C to 1 Ru (×2)", 0.01], ["C to 3 Ru; C to 1 Ru (×3)", 0.04], ["C to 2 Ru; C to 1 Ru (×3)", 0.07], ["C to 3 Ru; C to 1 Ru (×2); C to 2 Ru; H to 1 Ru", 0.07]], "structure_Å": "C1 0.00 0.00 0.14; H2 -1.01 -0.30 0.80; C3 0.81 0.74 1.15; C4 0.05 1.72 2.03; H5 -0.48 1.17 2.83; H6 -0.69 2.29 1.45; H7 0.72 2.45 2.51; C8 1.97 0.06 1.74; C9 2.01 -1.38 1.82; H10 2.73 -1.80 2.53; H11 1.07 -1.93 1.75; C12 2.86 0.86 2.68; H13 2.36 0.99 3.65; H14 3.09 1.87 2.30; H15 3.81 0.34 2.84; Ru(s) 0.18 1.38 -1.48; Ru(s) 0.50 -1.35 -1.40; Ru(s) -1.93 -0.23 -0.71; Ru(s) 2.47 1.57 -0.10; Ru(s) 2.87 -1.16 -0.10"}, "run_times": ["a search for a fragment's poses with the learned potential PET-MAD (95 atoms): 1,410 s on 16 vCPUs (Intel Xeon).", "relaxations with a learned potential, and not DFT (95 atoms): 20 s on one shared H100.", "rev-vdW-DF2 relaxation of a slab, 6 runs (80 to 95 atoms): 45 to 796 s each on 16 vCPUs (AMD EPYC, Intel Xeon).", "rev-vdW-DF2 single point on a slab, with a search for lower electronic states, 4 runs (80 to 95 atoms): 31 to 643 s each on 16 vCPUs (AMD EPYC, Intel Xeon).", "r²SCAN+rVV10 single point on a slab, with a search for lower electronic states, 2 runs (80 to 95 atoms): 170 to 413 s each on 16 vCPUs (AMD EPYC, Intel Xeon).", "optB88-vdW single point on a slab, with a search for lower electronic states, 2 runs (80 to 95 atoms): 45 to 75 s each on 16 vCPUs (AMD EPYC).", "RPBE single point on a slab, with a search for lower electronic states, 2 runs (80 to 95 atoms): 39 to 120 s each on 16 vCPUs (AMD EPYC, Intel Xeon).", "rev-vdW-DF2 force constants of an adsorbate by finite differences in the DFT code, 3 runs (95 atoms): 599 to 770 s each on 16 vCPUs (AMD EPYC)."]}